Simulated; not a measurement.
{"formula": "SrZn5", "space_group": "Pnma", "property": "plasma frequency and Fermi velocity", "method": {"name": "r²SCAN", "program": "The DFT code and BoltzTraP2 26.3.1", "known_error": "In our tests on 28 metals, its plasma frequencies missed the measured ones by 13% in the median and were mostly too high, most of all in the magnets Fe and FeSn, at 1.7 and 2.6 times the measured."}, "notes": ["BoltzTraP2 interpolated the bands from 3924 irreducible k-points. The sums over the Fermi surface are at 300 K, without spin–orbit coupling. The plasma frequency is Drude's, unscreened. All electrons are taken to have one mean free path λ, which isn't calculated. Correlations that make electrons heavier are left out."], "values": {"plasma_frequency_eV": 3.71, "rms_fermi_velocity_1e5_m_per_s": 5.13, "resistivity_times_mean_free_path_1e-16_ohm_m2": 20.2, "lowest_plasma_frequency_eV": 3.57, "highest_plasma_frequency_eV": 3.83, "resistivity_times_mean_free_path_along_best_axis_1e-16_ohm_m2": 19.7, "resistivity_times_mean_free_path_along_worst_axis_1e-16_ohm_m2": 20.5}, "structure": {"cell": {"a": 12.963, "b": 5.213, "c": 6.65}, "sites": [["Sr", "4c", 0.089, 0.25, 0.1407], ["Zn", "4c", 0.2877, 0.25, 0.8323], ["Zn", "4c", 0.2923, 0.25, 0.4495], ["Zn", "4c", 0.48, 0.25, 0.9071], ["Zn", "8d", 0.1446, -0.0002, 0.648]], "relaxed_in": "r²SCAN", "starting_structure": "a measured one from the Crystallography Open Database"}, "ground_state": {"method": "r²SCAN", "program": "dft", "energy_above_hull_meV_per_atom": 0, "magnetic_order": "none"}, "notes_on_the_results": {"notes": ["The plasma frequency is 3.83 eV along c, 3.74 along b and 3.57 along a, with a root mean square of 3.71.", "The resistivity times λ is 19.7 × 10⁻¹⁶ Ω m² along b, 20.3 along c and 20.5 along a, with a harmonic mean of 20.2."]}, "run_times": {"this_property": ["r²SCAN single point with band energies, 13 runs (24 atoms, 96 k-points): from 20 s (bands at 40 k-points) to 3.1 min (bands at 1,308 k-points) on 16 vCPUs (AMD EPYC), summing to 21 min.", "BoltzTraP2, band interpolation and Boltzmann transport, 5 runs (24 atoms, 10 bands): from 4 s (40 irreducible k-points) to 15 s (1,430 irreducible k-points) on 4 vCPUs (Intel Xeon), summing to 33 s.", "BoltzTraP2, band interpolation and Boltzmann transport (24 atoms, 10 bands, 3,924 irreducible k-points): 86 s on 32 vCPUs (AMD EPYC).", "Together these used 6.4 vCPU-hours."]}}